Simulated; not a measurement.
{"material": "amorphous SiO₂/largely crystalline HfO₂ with an oxide layer of 75% P and 25% Zr", "family": "dipole layers between amorphous silica and largely crystalline hafnia", "design": {"dopant": "Zr", "codopant": "P", "share": 75}, "added_cations_1e14_per_cm2": {"P": 5.44, "Zr": 1.81}, "method": "Learned potentials made this structure. NEP89 quenched the two films, and PET-MAD relaxed them, and then, with every mass set to 25 u, melted the middle of the stack at 5000 K, held it at 3200 K for 4.5 ps, cooled it to 1400 K in 9 ps and then to 100 K, and relaxed it. r²SCAN at 500 eV (PAW, Γ point, dipole correction) then relaxed it for up to 12 steps, towards 0.12 eV/Å. Atoms tagged 0 stayed where the potentials put them, and those tagged 2 moved as one body. The undoped stacks' and crystalline oxides' values were calculated beforehand in the DFT code, with the same PAW files. A threshold shift is the vacuum step of a blank, which is the same stack with a layer of HfO₂, less this stack's. In trials with P alone, no chain of bonds joined the silica to the hafnia in 3 of 16 cells. The shift of such a cell is that of two separate faces with the oxide between them, and not of a bonded gate stack.", "check_against_measurements": "This method missed its check: for six elements, differences between mean shifts were 0.32 V off, where 0.25 was allowed and predicting no change gives 0.44. That supports a large change's direction, and not its size. The other quantities are unchecked. No measured shift was compared for P. No measured shift was compared for Zr.", "limits": "There is no silicon channel, gate metal or fixed charge, and the layer was put at the interface by hand. The potentials have no explicit long-range electrostatics. PET-MAD's energies favour large dipoles more than r²SCAN's do, so it probably exaggerates differences between layers. The slab's free faces can set its gap. The melt's height is fixed by an assumed volume for each oxide, which the added thickness mostly repeats.", "note": "This is one small glass. Its step scatters from glass to glass by 0.6 to 1.2 V, depending on the layer, so only the mean of many is a prediction. A state's shares are as the DFT code divides it among the atoms, and another division would give other shares.", "zero_of_the_shifts": "The blank only adds HfO₂ to HfO₂, which should shift nothing, yet its vacuum step lies 0.26 ± 0.05 V from that of the stack with no layer, for an unknown cause. So the zero of these shifts is unsure by about that much, and those from the blank were mostly more negative than the measured ones.", "threshold_shift_of_all_cells_V": {"mean": -0.471, "standard_error": 0.108, "cells": 128, "mean_from_the_stack_with_no_layer": -0.206}, "r2SCAN": {"vacuum_step_hafnia_less_silica_eV": -0.449, "slab_gap_eV": 3.92, "highest_filled_state_shares": {"O": 0.96, "Si": 0.0, "Hf": 0.04, "P": 0.0, "Zr": 0.0}, "lowest_empty_state_shares": {"O": 0.4, "Si": 0.0, "Hf": 0.59, "P": 0.0, "Zr": 0.01}, "threshold_shift_V": -1.408, "largest_force_left_eV_per_angstrom": 0.085, "dopants": {"P": {"effective_coordination_number": 3.94, "oxygen_bond_angstrom": 1.531, "share_of_its_oxygens_on_Si": 0.17, "share_of_its_oxygens_on_Hf": 0.61}, "Zr": {"effective_coordination_number": 4.93, "oxygen_bond_angstrom": 2.039, "share_of_its_oxygens_on_Si": 0.09, "share_of_its_oxygens_on_Hf": 0.55}}, "Si_O_Si_bridges": 44, "oxygens_on_one_Si": 8, "O_O_bonds": 0}, "structure_from_the_learned_potentials": {"cell_angstrom": [10.5, 10.5, 30.0], "elements": "O O Si O Si O O O O O Si Si O O O O O O O Si O O Si O O O O O Si O O O O Si O Si O Si O O Si O O O Si O O O Si O Si Si Si Si Si O O O O O O O O O Si Si Si Si O Si O Si Hf O O O Hf Hf O O O O O O Hf Hf O O O O O O O O O O O O O O O Hf Hf O O Hf Hf O O Hf Hf O O O Hf O O Hf Hf Hf O Hf O O O O O Hf O O Hf Hf O Hf O O O O Hf Hf O O Hf Hf P O P O O P O O Zr O O O O P O O O O O O O O O Zr P P O", "tags": "000100110111100000111011001101010000010101100100101111111100111110000000112212212121222121111221222222112111122221221122112121122211211112121112111111111111111111111111111", "positions_angstrom": [[3.497, 2.172, 6.188], [4.709, 10.22, 8.515], [0.591, 2.062, 8.55], [7.265, 2.431, 9.066], [2.102, 1.363, 6.198], [1.678, 7.81, 5.091], [0.704, 2.121, 10.142], [3.554, 4.008, 11.587], [9.574, 1.588, 8.207], [8.724, 0.625, 10.445], [7.103, 3.934, 9.491], [9.399, 5.057, 11.113], [6.01, 4.021, 10.653], [1.025, 2.388, 5.533], [9.637, 4.157, 6.281], [4.038, 8.484, 5.743], [7.383, 0.137, 8.158], [5.687, 0.768, 6.348], [3.23, 9.555, 14.699], [4.864, 4.875, 11.372], [9.687, 6.526, 10.529], [10.448, 8.305, 8.824], [4.601, 1.035, 9.508], [8.59, 4.312, 9.952], [1.365, 6.654, 7.471], [8.922, 6.267, 7.902], [7.813, 7.998, 9.487], [2.455, 7.899, 9.733], [2.509, 8.99, 5.849], [7.287, 9.408, 11.659], [2.26, 10.498, 5.323], [3.322, 1.553, 10.369], [4.19, 7.248, 8.119], [8.236, 1.189, 9.026], [9.948, 6.637, 5.556], [6.011, 10.142, 7.49], [7.526, 5.428, 5.862], [4.037, 7.457, 9.701], [5.747, 3.474, 6.263], [5.563, 9.303, 15.937], [4.978, 2.168, 6.803], [8.335, 4.988, 12.415], [0.246, 4.309, 11.522], [4.911, 2.234, 8.446], [9.001, 5.64, 6.41], [5.266, 8.362, 10.298], [5.216, 6.1, 6.223], [1.629, 1.094, 7.747], [0.511, 2.691, 11.64], [0.963, 3.523, 7.91], [4.752, 10.181, 14.861], [9.225, 7.269, 9.143], [5.693, 0.866, 12.347], [3.333, 2.419, 11.763], [6.816, 8.227, 10.737], [4.294, 6.116, 10.554], [5.333, 10.138, 13.352], [1.887, 2.333, 12.431], [6.573, 4.87, 8.316], [2.074, 9.091, 7.401], [7.233, 1.288, 12.6], [5.631, 0.692, 10.716], [9.862, 2.075, 12.516], [4.564, 1.97, 12.699], [8.272, 0.18, 11.932], [6.244, 4.941, 6.709], [4.938, 7.596, 6.751], [1.471, 7.997, 8.397], [6.199, 8.6, 7.023], [1.042, 6.544, 5.872], [1.518, 5.007, 5.588], [0.704, 3.779, 6.308], [9.424, 2.098, 21.004], [4.576, 5.297, 21.269], [6.255, 6.491, 23.094], [9.755, 3.968, 22.904], [6.28, 4.274, 20.718], [8.004, 5.376, 23.386], [8.0, 9.255, 24.84], [8.094, 0.348, 21.285], [6.254, 3.967, 22.902], [9.285, 7.807, 20.186], [2.754, 6.491, 23.096], [2.884, 1.244, 19.11], [4.504, 5.377, 23.386], [1.003, 0.128, 23.372], [8.007, 6.816, 24.906], [6.342, 4.774, 18.739], [9.753, 1.248, 23.086], [4.567, 1.136, 15.521], [6.62, 9.499, 19.793], [10.202, 4.86, 16.893], [4.374, 0.465, 21.282], [4.502, 9.256, 24.844], [4.504, 6.815, 24.909], [1.012, 5.638, 21.376], [6.251, 9.219, 22.891], [4.502, 4.002, 24.855], [9.754, 6.494, 23.084], [4.502, 1.56, 24.901], [9.754, 9.222, 22.889], [6.255, 7.966, 24.477], [6.079, 0.972, 20.413], [0.964, 1.393, 20.959], [2.754, 9.217, 22.89], [8.617, 9.542, 19.741], [9.799, 5.953, 20.469], [7.967, 5.348, 21.213], [9.217, 2.921, 14.96], [1.003, 5.376, 23.385], [9.754, 7.964, 24.471], [1.005, 4.002, 24.857], [1.003, 1.56, 24.903], [2.182, 3.689, 19.85], [2.754, 7.965, 24.477], [2.753, 1.243, 23.085], [5.602, 0.842, 18.349], [2.802, 5.551, 20.424], [9.754, 2.71, 24.484], [6.253, 2.709, 24.483], [9.794, 3.783, 19.861], [0.623, 3.92, 18.412], [8.002, 4.002, 24.859], [0.63, 5.962, 18.872], [2.752, 3.967, 22.901], [4.89, 2.754, 20.422], [1.725, 9.414, 19.617], [4.502, 0.127, 23.37], [0.999, 6.815, 24.906], [6.253, 1.243, 23.088], [9.839, 1.132, 14.321], [0.764, 6.69, 16.535], [8.003, 1.56, 24.905], [2.987, 2.048, 20.916], [9.52, 0.911, 19.391], [7.959, 9.384, 17.709], [3.687, 5.481, 18.562], [1.002, 9.255, 24.843], [3.952, 1.406, 17.391], [8.003, 0.13, 23.371], [7.436, 2.598, 20.637], [3.045, 7.484, 20.147], [0.95, 0.591, 18.748], [2.754, 2.709, 24.48], [1.932, 9.89, 15.483], [0.792, 2.163, 17.576], [9.255, 9.196, 16.844], [7.456, 6.262, 14.247], [2.148, 7.739, 17.757], [7.107, 5.892, 12.857], [2.345, 0.013, 16.866], [2.494, 5.372, 16.364], [5.867, 9.063, 17.892], [5.076, 5.293, 16.554], [1.202, 0.524, 14.742], [4.003, 9.099, 18.564], [6.313, 7.068, 17.791], [6.394, 5.589, 17.455], [0.091, 6.024, 14.756], [7.542, 5.148, 16.619], [9.294, 10.194, 13.036], [9.396, 7.712, 16.558], [5.689, 5.224, 12.792], [10.297, 9.548, 17.93], [9.184, 10.208, 15.732], [3.683, 3.362, 17.204], [1.146, 8.617, 15.555], [9.084, 4.868, 15.199], [3.674, 4.894, 17.179], [2.681, 8.413, 19.0], [7.0, 6.916, 11.715]]}, "structure_after_r2SCAN": {"cell_angstrom": [10.5, 10.5, 30.0], "elements": "O O Si O Si O O O O O Si Si O O O O O O O Si O O Si O O O O O Si O O O O Si O Si O Si O O Si O O O Si O O O Si O Si Si Si Si Si O O O O O O O O O Si Si Si Si O Si O Si Hf O O O Hf Hf O O O O O O Hf Hf O O O O O O O O O O O O O O O Hf Hf O O Hf Hf O O Hf Hf O O O Hf O O Hf Hf Hf O Hf O O O O O Hf O O Hf Hf O Hf O O O O Hf Hf O O Hf Hf P O P O O P O O Zr O O O O P O O O O O O O O O Zr P P O", "tags": "000100110111100000111011001101010000010101100100101111111100111110000000112212212121222121111221222222112111122221221122112121122211211112121112111111111111111111111111111", "positions_angstrom": [[3.497, 2.172, 6.188], [4.709, 10.22, 8.515], [0.591, 2.062, 8.55], [7.268, 2.433, 9.042], [2.102, 1.363, 6.198], [1.678, 7.81, 5.091], [0.646, 2.152, 10.15], [3.456, 4.016, 11.468], [9.574, 1.588, 8.207], [8.66, 0.63, 10.467], [7.076, 3.923, 9.494], [9.347, 5.077, 11.15], [5.942, 3.979, 10.616], [1.025, 2.388, 5.533], [9.637, 4.157, 6.281], [4.038, 8.484, 5.743], [7.383, 0.137, 8.158], [5.687, 0.768, 6.348], [2.918, 9.781, 14.698], [4.796, 4.85, 11.32], [9.643, 6.537, 10.54], [10.448, 8.305, 8.824], [4.589, 1.033, 9.515], [8.542, 4.32, 9.993], [1.365, 6.654, 7.471], [8.922, 6.267, 7.902], [7.8, 8.019, 9.478], [2.444, 7.908, 9.73], [2.509, 8.99, 5.849], [7.218, 9.383, 11.689], [2.26, 10.498, 5.323], [3.281, 1.535, 10.341], [4.19, 7.248, 8.119], [8.236, 1.189, 9.026], [9.948, 6.637, 5.556], [6.011, 10.142, 7.49], [7.526, 5.428, 5.862], [4.02, 7.468, 9.694], [5.747, 3.474, 6.263], [5.18, 9.426, 16.048], [4.978, 2.168, 6.803], [8.252, 5.022, 12.427], [0.199, 4.332, 11.542], [4.911, 2.234, 8.446], [9.001, 5.64, 6.41], [5.233, 8.389, 10.281], [5.216, 6.1, 6.223], [1.629, 1.094, 7.747], [0.445, 2.708, 11.667], [0.963, 3.523, 7.91], [4.455, 10.355, 14.951], [9.214, 7.277, 9.145], [5.604, 0.903, 12.402], [3.263, 2.434, 11.718], [6.779, 8.23, 10.715], [4.29, 6.122, 10.517], [5.156, 10.268, 13.476], [1.836, 2.324, 12.417], [6.573, 4.87, 8.316], [2.074, 9.091, 7.401], [7.167, 1.26, 12.653], [5.578, 0.691, 10.762], [9.782, 2.149, 12.564], [4.519, 2.072, 12.662], [8.198, 0.155, 11.945], [6.244, 4.941, 6.709], [4.938, 7.596, 6.751], [1.471, 7.997, 8.397], [6.199, 8.6, 7.023], [1.042, 6.544, 5.872], [1.518, 5.007, 5.588], [0.704, 3.779, 6.308], [8.963, 2.208, 21.14], [4.098, 5.374, 21.398], [5.773, 6.552, 23.226], [9.273, 4.029, 23.036], [5.806, 4.378, 20.826], [7.523, 5.437, 23.518], [7.519, 9.316, 24.972], [7.64, 0.441, 21.418], [5.773, 4.028, 23.034], [8.856, 7.916, 20.257], [2.272, 6.551, 23.227], [2.478, 1.398, 19.204], [4.022, 5.438, 23.518], [0.521, 0.189, 23.504], [7.526, 6.877, 25.038], [5.939, 4.894, 18.834], [9.272, 1.308, 23.218], [4.276, 1.305, 15.626], [6.199, 9.604, 19.903], [9.754, 5.055, 17.073], [3.916, 0.57, 21.407], [4.02, 9.317, 24.976], [4.023, 6.876, 25.041], [0.523, 5.713, 21.531], [5.77, 9.28, 23.022], [4.021, 4.063, 24.987], [9.273, 6.554, 23.216], [4.02, 1.621, 25.032], [9.273, 9.283, 23.02], [5.773, 8.026, 24.608], [5.629, 1.07, 20.553], [0.519, 1.54, 21.054], [2.272, 9.278, 23.022], [8.182, 9.665, 19.87], [9.324, 6.059, 20.627], [7.492, 5.443, 21.347], [8.91, 3.04, 14.997], [0.521, 5.437, 23.517], [9.273, 8.025, 24.603], [0.523, 4.063, 24.989], [0.522, 1.62, 25.034], [1.748, 3.815, 19.984], [2.272, 8.026, 24.609], [2.272, 1.304, 23.216], [5.171, 0.936, 18.475], [2.312, 5.692, 20.58], [9.272, 2.77, 24.616], [5.772, 2.77, 24.614], [9.341, 3.894, 19.996], [0.194, 4.066, 18.575], [7.521, 4.063, 24.99], [0.253, 6.068, 19.083], [2.271, 4.027, 23.033], [4.452, 2.848, 20.518], [1.327, 9.586, 19.723], [4.021, 0.188, 23.502], [0.518, 6.876, 25.038], [5.772, 1.304, 23.22], [9.517, 1.233, 14.369], [0.371, 6.845, 16.651], [7.522, 1.621, 25.036], [2.546, 2.16, 21.038], [9.089, 1.01, 19.528], [7.578, 9.55, 17.812], [3.254, 5.622, 18.733], [0.521, 9.316, 24.974], [3.573, 1.565, 17.49], [7.522, 0.191, 23.503], [6.984, 2.704, 20.763], [2.561, 7.626, 20.325], [0.53, 0.752, 18.868], [2.272, 2.77, 24.612], [1.637, 10.036, 15.553], [0.386, 2.322, 17.702], [8.854, 9.376, 16.911], [7.27, 6.335, 14.208], [1.694, 7.87, 17.92], [7.001, 5.903, 12.822], [2.067, 0.136, 16.936], [2.07, 5.501, 16.527], [5.47, 9.183, 18.005], [4.633, 5.518, 16.704], [0.852, 0.678, 14.874], [3.62, 9.136, 18.702], [6.009, 7.201, 17.908], [5.997, 5.722, 17.556], [-0.253, 6.125, 14.887], [7.076, 5.249, 16.641], [9.234, 10.225, 13.048], [9.018, 7.891, 16.635], [5.605, 5.196, 12.742], [9.948, 9.767, 17.916], [8.737, 10.347, 15.759], [3.332, 3.526, 17.339], [0.881, 8.743, 15.619], [8.742, 4.967, 15.338], [3.259, 5.054, 17.345], [2.262, 8.54, 19.147], [6.912, 6.888, 11.648]]}, "run_times": ["melt and quench of 2 cells with the learned potential PET-MAD, 64 runs (171 atoms): 2,041 to 5,690 s each on 4 vCPUs (AMD EPYC, Intel Xeon).", "r²SCAN relaxation, 128 runs (171 atoms): 149 to 889 s each on 16 vCPUs (AMD EPYC, Intel Xeon).", "HSE06 single point, 4 runs (171 atoms): 454 to 640 s each on 16 vCPUs (AMD EPYC, Intel Xeon)."]}